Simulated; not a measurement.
{"formula": "SrAu2SiTe4", "space_group": "I222", "property": "second-order optical susceptibility", "method": {"name": "r²SCAN perturbation theory to third order, for the electrons at low frequency with the ions held, on the structure from r²SCAN+rVV10", "program": "The DFT code, with our own scripts for the figures over directions", "known_error": "The error of these figures isn't known, since our tests against measurement counted no such run."}, "notes": ["The response has local fields but no excitons, and keeps r²SCAN's own gap, which is about 0.2 eV on its k-mesh, though a mesh can miss the band edges.", "The values leave out spin–orbit coupling.", "The remaining notes are on the crystal's structure and ground state.", "The ground state's two gaps alone don't show whether spin–orbit coupling has inverted the bands.", "Without spin–orbit coupling, a narrow gap in r²SCAN+rVV10 of a compound of Sb, Te, Hg or Tl can be too wide as well as too narrow."], "caution": "Some of these results are doubtful; see the notes after them.", "values": {"powder_d_pm_per_V": null, "largest_d_with_pump_and_harmonic_polarised_alike_pm_per_V": null}, "structure": {"cell": {"a": 7.181, "b": 8.289, "c": 8.372}, "sites": [["Sr", "2a", 0, 0, 0], ["Au", "4h", 0.5, 0.3236, 0], ["Si", "2d", 0, 0.5, 0], ["Te", "8k", 0.2019, 0.3261, 0.1796]], "relaxed_in": "r²SCAN+rVV10", "starting_structure": "a calculated one from the Alexandria database"}, "ground_state": {"method": "r²SCAN+rVV10", "program": "dft", "energy_above_hull_meV_per_atom": 60, "magnetic_order": "none"}, "notes_on_the_results": {"notes": ["This run failed a check, so its figures are only in these notes, as calculated, and aren't given as values. In r²SCAN+rVV10 the gap is only 0.20 eV, under our limit of 0.3 eV, below which a response of third order may be far off. In r²SCAN+rVV10 the least direct gap is only 0.20 eV, under our limit of 0.7 eV, below which a response of third order depends strongly on the gap, and may not be converged.", "d = χ⁽²⁾/2 in pm/V, with x, y and z along a, b and c: d₁₄ = −65.6, and symmetry gives the rest.", "Kurtz and Perry's root mean square over orientations, as for a powder, is 55.4 pm/V. With the pump and its harmonic polarised alike, d reaches 75.7 pm/V, at θ = 55° from z and φ = 45° from x.", "The electrons' refractive index at low frequency is 3.312 for light polarised along a, 2.756 along b and 3.009 along c. Miller's ratio, the powder's d over the cube of the mean susceptibility of 8.21, is 0.100 pm/V. The run bounds its own numerical error at 0.56 pm/V in an entry of d.", "A polar vibration, at 9 cm⁻¹, is too near zero to tell whether the crystal would distort."]}, "run_times": {"this_property": ["r²SCAN DFPT Raman tensors and χ⁽²⁾ with their ground state (8 atoms, 4×4×4 k-mesh, 7×7×7 k-mesh for the density and further k-points of its own for the field's response): 18 min on 16 vCPUs (Intel Xeon)."]}}